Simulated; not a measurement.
{"formula": "AgGaSiS4", "space_group": "I-4", "property": "point defect", "of": {"defect": "Ga vacancy"}, "method": {"name": "HSE06 supercell at one k-point, with the atoms held where r²SCAN left them after a search in PBEsol, and corrected for its size", "program": "VASP 6.6.1, with our DFT code for the band gap and the permittivities, and pydefect 0.10.1 for the correction"}, "notes": ["Charges from +3 to −3 were calculated, in a supercell of 56 atoms whose images lie 11.5 Å apart. There, at one mean-value k-point, away from Γ, VASP relaxed 44 defect structures with PBEsol, and then, with r²SCAN, the best at each charge that the defect held. A relaxation stops, often at its first step in the second functional, once it is predicted to gain under 4 meV more in the first or 8 meV in the second, and that gain is counted. One that runs out of steps may have up to 50 meV left. The size correction (after Kumagai and Oba) uses a static permittivity of 8.1 to 8.2 by axis.", "At a charge of −1 or above, the vacancy's holes can bond the anions around it in many ways. So further starting structures brought those anions together, or moved one towards the empty site. The most promising new structures, if any, were also relaxed in r²SCAN, and count where it finds them clearly lower. A still lower one isn't ruled out.", "Only the nearest neighbours are listed, so longer bonds may be left out.", "The remaining notes are on the crystal's structure and ground state.", "r²SCAN puts Cu's and Ag's filled d levels too high, so such a compound's gap is typically 0.6 to 1.1 eV too narrow, and can close."], "caution": "Some of these results are doubtful; see the notes after them.", "structure": {"cell": {"a": 5.735, "c": 9.425}, "sites": [["Ag", "2a", 0, 0, 0], ["Ga", "2b", 0, 0, 0.5], ["Si", "2c", 0, 0.5, 0.25], ["S", "8g", 0.2093, 0.253, 0.3617]], "relaxed_in": "r²SCAN", "starting_structure": "a calculated one from the Alexandria database"}, "values": {"host_band_gap_eV": 3.56, "stable_charges": null, "transition_levels": [{"charges": "+2/+1", "above_valence_band_eV": 0.34, "below_conduction_band_eV": 3.21}, {"charges": "+1/-1", "above_valence_band_eV": 1.2, "below_conduction_band_eV": 2.36}, {"charges": "-1/-3", "above_valence_band_eV": null, "below_conduction_band_eV": null}]}, "ground_state": {"method": "r²SCAN", "program": "our DFT code", "energy_above_hull_meV_per_atom": 0, "magnetic_order": "none"}, "notes_on_the_results": {"notes": ["VASP then ran HSE06 on eight of the defect's structures and on the perfect cell, with the atoms held. Those are the states that were stable in r²SCAN or might become so, and the hybrid hasn't tested any other charge. The valence-band top is the perfect cell's highest level, moved by r²SCAN's step from its k-point to the true top, and the gap of 3.6 eV is HSE06's by our DFT code.", "A hybrid can put a charge's structures and spins in another order than r²SCAN does, and tends to favour bonds between anions. So any other one that r²SCAN had relaxed was to be repeated too, if by r²SCAN's differences of energy it would come within 0.2 eV of being stable in HSE06, or within 0.8 eV where it has more such bonds than r²SCAN's choice. None came so near.", "The level (+2/+1) lies 0.34 eV above the valence-band top and 3.21 eV below the conduction-band bottom. (+1/−1) lies 1.20 eV above the valence-band top and 2.36 eV below the conduction-band bottom. It takes more than one electron at once (negative U), and there the charge 0 lies 0.48 eV higher.", "At a charge of −3, its 4 nearest S (at first 2.29 Å away) move about 0.1 Å inwards. At a charge of −1, its 4 nearest S (at first 2.29 Å away) move by up to 0.1 Å outwards and 0.6 Å inwards, and two S have formed a bond of 2.14 Å. At a charge of +1, one S atom nearby moves 2.0 Å, into the empty site, and then has 2 S at 2.03 to 2.13 Å. At a charge of +2, with one unpaired electron and 74% of the atoms' spin on two S, one S atom nearby moves 2.2 Å, into the empty site, and then has 2 S at 2.03 to 2.11 Å.", "The study in r²SCAN has these doubts, which the hybrid hasn't tested. With the Fermi level at the valence-band top, Si on Ga's site and a distant vacancy of Si together may cost less, so there this vacancy may turn into such a pair. With the Fermi level at the conduction-band bottom, Ag on Ga's site and a distant vacancy of Ag together cost 1.5 eV less, so there this vacancy may turn into such a pair.", "HSE06 often makes so wide a gap too narrow, by a few tenths of an eV or, in the widest, by over 2 eV, so levels may lie further from one edge or both than is given, and one just inside the true gap may be missed.", "Separate calculations, on this crystal or similar ones, suggest that, at a charge of −2 or −3, the vacancy may have a lower structure than this search found, in which an atom of another element has left its own site for the empty one. So the values that this is estimated to change most aren't given, and others may be off by some tenths of an eV. The other values and notes are for the structures that were found, which may persist behind a barrier that wasn't calculated."], "on_the_method": {"known_error": "This sort of defect wasn't checked systematically, but donors' levels deeper than 0.1 eV were 0.3 eV from measured ones on average, and anion vacancies' 0.5 eV."}}, "run_times": {"this_property": ["Our DFT code, r²SCAN single point (7 atoms, 4×4×4 k-mesh): 6 s on 4 vCPUs (AMD EPYC).", "Our DFT code, HSE06 single point with band energies (7 atoms, 4×4×4 k-mesh, bands at 3 k-points): 27 s on 16 vCPUs (AMD EPYC).", "Our DFT code, r²SCAN single point with band energies (7 atoms, 5×5×5 k-mesh, bands at 4 k-points): 7 s on 4 vCPUs (AMD EPYC).", "Our DFT code, r²SCAN DFPT Γ-point phonons, permittivity and Born charges with their ground state (7 atoms, 4×4×4 k-mesh, further k-points of its own for the field's response): 15 s on 16 vCPUs (AMD EPYC).", "pydefect, finite-size charge corrections, 64 runs: 2 to 3 s each on 4 vCPUs (Intel Xeon), summing to 2.1 min.", "Its runs, timed or not, include those on the perfect crystal, and the semilocal search for the defect's structures."]}}